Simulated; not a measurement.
{"formula": "CoV5(PO4)6", "space_group": "P1", "property": "Bader charges", "method": {"name": "r²SCAN+U (U = 2.3 eV on Co and 1 eV on V), with Bader's analysis of the density", "program": "our DFT code", "known_error": "In our tests on over 100 crystals, our DFT code's and VASP's mean charges of an element differed by 0.01 e in the median, and by about 0.3 e at most, in perchlorates, where our DFT code's match a calculation with all the electrons."}, "notes": ["Sites are numbered by element in the order of the structure's list, and are given only where an element's atoms differ by 0.05 e or more.", "A Bader charge is not an oxidation state: in a salt it's usually smaller, and in an alloy it also counts how the atoms share the space.", "Our own script averages the atoms' charges, and gives any maximum of the density on a bond between two like atoms of a non-metal or metalloid to those atoms.", "The remaining notes are on the crystal's structure and ground state.", "In our tests on oxides, the gap in r²SCAN with a U missed measured ones by 0.5 eV on average, and was about as often too wide as too narrow.", "r²SCAN+U can choose the wrong magnetic order, or give one to a crystal that really has none.", "With a U, an order of the d orbitals can distort a crystal far more than it really does."], "caution": "The crystal's structure or ground state is in some doubt; see the notes after the results.", "structure": {"cell": {"a": 8.336, "b": 8.357, "c": 8.422, "alpha": 61.25, "beta": 61.32, "gamma": 61.62}, "sites": [["Co", "1a", 0, 0, 0], ["V", "1a", 0.1456, 0.1394, 0.1413], ["V", "1a", 0.2898, 0.2799, 0.2832], ["V", "1a", 0.5006, 0.4972, 0.4974], ["V", "1a", 0.6451, 0.638, 0.6404], ["V", "1a", 0.7911, 0.7834, 0.7855], ["P", "1a", 0.1003, 0.3925, 0.6862], ["P", "1a", 0.1924, 0.8915, 0.5978], ["P", "1a", 0.3975, 0.6855, 0.0994], ["P", "1a", 0.5997, 0.1846, 0.891], ["P", "1a", 0.6911, 0.0972, 0.395], ["P", "1a", 0.8975, 0.5938, 0.1853], ["O", "1a", 0.0317, 0.8204, 0.6422], ["O", "1a", 0.054, 0.3902, 0.1965], ["O", "1a", 0.0969, 0.2406, 0.8847], ["O", "1a", 0.1377, 0.326, 0.5315], ["O", "1a", 0.1661, 0.9543, 0.7483], ["O", "1a", 0.2014, 0.0494, 0.3962], ["O", "1a", 0.2441, 0.8851, 0.0961], ["O", "1a", 0.2579, 0.4749, 0.6309], ["O", "1a", 0.3286, 0.5292, 0.1368], ["O", "1a", 0.3939, 0.7315, 0.5682], ["O", "1a", 0.3962, 0.1916, 0.048], ["O", "1a", 0.4782, 0.6307, 0.2551], ["O", "1a", 0.5379, 0.1341, 0.3234], ["O", "1a", 0.5557, 0.7049, 0.8988], ["O", "1a", 0.572, 0.3861, 0.7315], ["O", "1a", 0.6346, 0.2537, 0.4751], ["O", "1a", 0.6479, 0.0238, 0.8214], ["O", "1a", 0.7114, 0.8952, 0.5515], ["O", "1a", 0.7369, 0.5667, 0.3862], ["O", "1a", 0.7481, 0.1604, 0.9576], ["O", "1a", 0.8283, 0.6384, 0.0257], ["O", "1a", 0.8911, 0.0968, 0.2407], ["O", "1a", 0.8981, 0.5522, 0.7058], ["O", "1a", 0.9645, 0.7441, 0.1577]], "relaxed_in": "r²SCAN+U (U = 2.3 eV on Co and 1 eV on V)", "starting_structure": "a calculated one from the Materials Project"}, "values": {"mean_charges_e": {"Co": 1.52, "V": 2.09, "P": 3.9, "O": -1.47}, "charges_of_unlike_sites_e": {"V1": 2.07, "V2": 2.07, "V3": 2.31, "V4": 1.77, "V5": 2.24, "O1": -1.44, "O2": -1.48, "O3": -1.5, "O4": -1.51, "O5": -1.53, "O6": -1.48, "O7": -1.49, "O8": -1.4, "O9": -1.49, "O10": -1.47, "O11": -1.48, "O12": -1.42, "O13": -1.49, "O14": -1.48, "O15": -1.47, "O16": -1.42, "O17": -1.45, "O18": -1.48, "O19": -1.46, "O20": -1.52, "O21": -1.45, "O22": -1.48, "O23": -1.46, "O24": -1.52}, "mean_basin_volumes_Å3": {"Co": 9.0, "V": 8.3, "P": 2.8, "O": 14.8}}, "ground_state": {"method": "r²SCAN+U", "program": "our DFT code", "energy_above_hull_meV_per_atom": 63, "magnetic_order": "ferrimagnetic"}, "notes_on_the_results": {"notes": ["The remaining notes are on the crystal's structure and ground state.", "The crystal's structure is within 0.1 Å of space group R3.", "The crystal's relaxation began in space group R3 with 36 atoms in the primitive cell, and didn't keep that symmetry."]}, "run_times": {"this_property": ["Our DFT code, r²SCAN+U single point with Bader charges (36 atoms, 192 k-points, spin-polarised): 5.7 min on 16 vCPUs (AMD EPYC)."]}}